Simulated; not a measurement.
{"formula": "Fe9Ir3B4", "space_group": "Pm", "property": "relaxed structure and formation energy", "method": {"name": "r²SCAN", "program": "dft", "known_error": "On magnetic metals in our tests, it missed measured formation enthalpies by 0.08 eV per atom and volumes by 2% on average. Its competing phases and elements may have used any of our builds. Put on one zero, their energies agreed within 0.13 meV per atom in nine of ten, but about one magnetic run in fifty ended in another state."}, "notes": ["A learned potential took the relaxation's first steps, and DFT finished it. No distortion of lower symmetry was looked for, except any that an order of spins or orbitals brings, so the crystal may be unstable against one.", "The values with spin–orbit coupling rest on a further run, with no atom moved and the spins started along c. All the others leave it out.", "The hull is built from a list of measured and predicted phases of these elements, in the same method. Most of those were relaxed by a learned potential and then loosely by DFT, which in a few left the potential's cell as it was.", "In our tests the cohesive energies of 22 transition metals missed by 0.4 eV per atom on average, and a compound carries its elements' errors in proportion.", "The states at the Fermi level are averaged over about 0.1 eV.", "A label such as Fe1 counts that element's sites, in the structure's order.", "The formation energy is relative to ferromagnetic bcc Fe, fcc Ir and α-rhombohedral B.", "Our list of phases has no other structure of this formula, so none was compared.", "The relaxed crystal is itself among the listed phases, one from the Materials Project.", "r²SCAN puts the magnetic metals Cr, Fe and Co too low in energy beside many of their compounds, so one that has been made can seem unstable, most of all where that element is among its competing phases. In our tests, the formation energies of CoSb, Co₂P, Zr₂Co, HfCo₂, FeGe, FeSi and Cr₃Si lay about 0.1 to 0.2 eV per atom above measured ones, but those of Pt's alloys with Cr or Fe (CrPt₃, FePt, FePt₃ and Fe₃Pt) lay about as far below.", "r²SCAN can give a metal moments that are too large, or that the real one lacks, and can choose the wrong order."], "structure": {"cell": {"a": 4.39, "b": 7.063, "c": 5.462, "beta": 90.26}, "sites": [["Fe", "1a", 0, 0, 0], ["Fe", "2c", 0.0279, 0.3001, 0.2977], ["Fe", "2c", 0.244, 0.3025, 0.8008], ["Fe", "2c", 0.5336, 0.1861, 0.1462], ["Fe", "2c", 0.7461, 0.1923, 0.658], ["Ir", "1a", 0.2583, 0, 0.5023], ["Ir", "1b", 0.5035, 0.5, 0.449], ["Ir", "1b", 0.7646, 0.5, 0.9502], ["B", "1a", 0.4616, 0, 0.8545], ["B", "1a", 0.7946, 0, 0.3627], ["B", "1b", 0.302, 0.5, 0.0933], ["B", "1b", 0.9684, 0.5, 0.592]], "relaxed_in": "r²SCAN", "before_relaxation": {"source": "a calculated one from the Materials Project", "space_group": "Pm", "cell": {"a": 4.469, "b": 6.945, "c": 5.44, "beta": 90.04}, "sites": [["Fe", "1a", 0, 0, 0], ["Fe", "2c", 0.0167, 0.3055, 0.294], ["Fe", "2c", 0.2332, 0.3062, 0.7958], ["Fe", "2c", 0.5204, 0.1846, 0.1476], ["Fe", "2c", 0.7328, 0.1885, 0.6545], ["Ir", "1a", 0.2387, 0, 0.5001], ["Ir", "1b", 0.5058, 0.5, 0.4424], ["Ir", "1b", 0.7454, 0.5, 0.9466], ["B", "1a", 0.4499, 0, 0.8533], ["B", "1a", 0.7895, 0, 0.354], ["B", "1b", 0.2885, 0.5, 0.0918], ["B", "1b", 0.9595, 0.5, 0.5887]]}}, "values": {"formation_energy_eV_per_atom": -0.192, "energy_above_hull_meV_per_atom": 42, "cohesive_energy_eV_per_atom": 5.7, "band_gap_eV": 0.0, "states_at_fermi_level_per_eV_per_atom": 0.5, "unenhanced_sommerfeld_coefficient_mJ_per_K2_per_mol_of_atoms": 1.17, "density_g_per_cm3": 11.0, "volume_Å3_per_atom": 10.59, "magnetic_order": "ferromagnetic", "kind_of_order_is_decided_in_this_method": true, "net_moment_μB_per_formula_unit": 24.27, "formation_energy_with_spin_orbit_eV_per_atom": -0.191, "band_gap_with_spin_orbit_eV": 0.0, "states_at_fermi_level_with_spin_orbit_per_eV_per_atom": 0.5, "dimensions_of_bonding": 3, "is_polar": true, "nearest_neighbours_Å": {"Fe–B": 2.09, "Ir–B": 2.12}, "neighbours": {"Fe1": "3 B (2 at 2.18 and 1 at 2.49 Å, the nearest two 136° apart), 10 Fe at 2.56 to 2.80 Å and 2 Ir at 2.95 and 2.96 Å", "Fe2 and Fe3": "3 B at 2.14 to 2.38 Å, 7 Fe at 2.41 to 2.90 Å and 4 Ir at 2.60 to 2.83 Å", "Fe4": "3 B (1 at 2.09, 1 at 2.10 and 1 at 2.46 Å, the nearest two 97° apart), 7 Fe at 2.41 to 2.83 Å and 3 Ir (1 at 2.64, 1 at 2.66 and 1 at 2.77 Å)", "Fe5": "3 B (1 at 2.12, 1 at 2.14 and 1 at 2.41 Å, the nearest two 92° apart), 6 Fe at 2.44 to 2.83 Å and 4 Ir (2 at 2.67, 1 at 2.70 and 1 at 2.76 Å)", "Ir1": "3 B (1 at 2.12, 1 at 2.17 and 1 at 2.48 Å, the nearest two 135° apart) and 12 Fe at 2.60 to 2.96 Å", "Ir2 and Ir3": "3 B (2 at 2.13 to 2.18 and 1 at 2.48 Å, the nearest two 135 to 136° apart), 10 Fe at 2.63 to 2.83 Å and 2 Ir at 2.96 Å", "B1": "8 Fe at 2.09 to 2.49 Å and 1 Ir at 2.12 Å", "B2": "7 Fe at 2.10 to 2.38 Å and 2 Ir at 2.17 and 2.48 Å", "B3": "3 Ir (1 at 2.13, 1 at 2.18 and 1 at 2.48 Å) and 6 Fe (2 at 2.14, 2 at 2.17 and 2 at 2.46 Å)", "B4": "3 Ir (1 at 2.16, 1 at 2.18 and 1 at 2.48 Å) and 6 Fe (2 at 2.16, 2 at 2.17 and 2 at 2.41 Å)"}, "lowest_mixture_of_other_formulas": [{"formula": "Fe3B2", "space_group": "P4/mbm", "share_of_atoms": 0.625, "formation_energy_eV_per_atom": -0.254, "structure_is_from": "OQMD"}, {"formula": "FeIr", "space_group": "Pm-3m", "share_of_atoms": 0.375, "formation_energy_eV_per_atom": -0.2, "structure_is_by_analogy": true}], "energy_above_that_mixture_meV_per_atom": 42}, "run_times": {"relaxation_and_ground_state": ["The learned potential PET-OMat, first guess at the structure, which DFT may not use (16 atoms): 11 s on 4 vCPUs (AMD EPYC).", "r²SCAN single point, 42 runs: from 20 s (16 atoms, 60 k-points, spin-polarised) to 6.2 min (32 atoms, 100 k-points, spin-polarised, light settings) on 4 vCPUs, summing to 68 min.", "r²SCAN single point, 2 runs (32 atoms, spin-polarised, light settings): 21 s (96 k-points) and 38 s (90 k-points) on 16 vCPUs (AMD EPYC).", "r²SCAN single point, 5 runs (32 atoms, spin-polarised): from 4 s (96 k-points, light settings) to 7 s (252 k-points) on one H100 GPU, summing to 22 s.", "r²SCAN relaxation, 3 runs (16 atoms, spin-polarised): from 86 s (224 k-points, 3 steps) to 5.3 min (240 k-points, 7 steps) on 4 vCPUs, summing to 8.7 min.", "r²SCAN relaxation (32 atoms, 120 k-points, spin-polarised, 6 steps): 3.0 min on 16 vCPUs (AMD EPYC).", "r²SCAN single point (16 atoms, 200 k-points, spin-polarised, light settings): 1.9 min on 4 vCPUs (AMD EPYC 9R45).", "r²SCAN single point with band energies, 2 runs (16 atoms, 504 k-points, bands at 193 k-points, spin-polarised): 4.8 to 17 min each on 4 vCPUs.", "r²SCAN single point with density of states (16 atoms, 126 k-points, 1,008-point k-mesh for the density of states, spin-polarised): 74 s on 4 vCPUs (AMD EPYC 9R05).", "r²SCAN+SOC single point with density of states (16 atoms, 126 k-points, 1,008-point k-mesh for the density of states): 46 s on one H100 GPU.", "Together these used 7.9 vCPU-hours and 68 s of an H100."]}}